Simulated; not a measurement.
{"formula": "InIrO4", "space_group": "I4_1md", "property": "band gap", "method": {"name": "HSE06, without phonons or spin–orbit coupling", "program": "dft", "known_error": "In our one test on a magnet of a 4d or 5d metal HSE06's gap was about 2 eV wider than the measured one, and in 44 magnetic insulators of 3d metals it missed by 0.7 eV on average."}, "notes": ["HSE06's band edges were sought on its k-mesh, at points where the ground state's bands lie at or near their edges, and where its own levels pointed to a narrower gap. So a place that symmetry doesn't fix is usually taken from those bands, and is only rough.", "HSE06 with spin–orbit coupling isn't set up here for magnets.", "Spin–orbit coupling, which is left out, may change this gap.", "An atomic sphere holds only a third to three quarters of a 4d or 5d ion's spin.", "Coordinates of k are in the reciprocal axes of the conventional cell.", "The remaining notes are on the crystal's structure and ground state.", "Without a U, r²SCAN can turn an insulating oxide or halide with moments into a metal.", "The magnetic orders were compared without spin–orbit coupling, which is strong on Ir, and can change which is lowest.", "r²SCAN can give a metal moments that are too large, or that the real one lacks, and can choose the wrong order."], "caution": "Some of these results are doubtful; see the notes after them.", "values": {"band_gap_eV": 1.13, "gap_type": "indirect", "valence_top_at": "near k = (0.24, 0, 0)", "conduction_bottom_at": "Γ", "least_direct_gap_eV": 1.19, "least_direct_gap_at": "Γ", "band_gap_with_spin_orbit_eV": null, "sizes_of_the_largest_moments_within_atomic_spheres_μB": {"Ir": 0.79, "O": 0.15}}, "structure": {"cell": {"a": 6.583, "c": 6.524}, "sites": [["In", "4a", 0, 0, 0], ["Ir", "4a", 0, 0, 0.4911], ["O", "8b", 0, 0.1869, 0.2666], ["O", "8b", 0, 0.1999, 0.7312]], "relaxed_in": "r²SCAN", "starting_structure": "a calculated one from the Alexandria database"}, "ground_state": {"method": "r²SCAN", "program": "dft", "energy_above_hull_meV_per_atom": 65, "band_gap_eV": 0.0, "band_gap_with_spin_orbit_eV": 0.0, "magnetic_order": "antiferromagnetic"}, "notes_on_the_results": {"notes": ["At their nearest, the two edges' k-points lie 0.23 Å⁻¹ apart.", "HSE06 can hold up moments and open a false gap in a compound of a 4d or 5d metal that is really a metal, as many ruthenates and molybdates are.", "The structure was relaxed as a metal's, since r²SCAN leaves it no gap.", "The remaining notes are on the crystal's structure and ground state.", "Another structure of this formula, one from OQMD in space group P2_1/c, lies 40 meV per atom below the crystal.", "Spin–orbit coupling takes the ground state's density of states at the Fermi level from 0.06 to 0.08 per eV per atom.", "By the formula's charges, its Ir has four 5d electrons, and in an octahedron spin–orbit coupling usually leaves such an ion with no moment (J = 0). So the real crystal may well have no moments on Ir, and no order of them. In our tests K₂OsBr₆ and Ba₂YIrO₆ kept their moments even with the coupling, though both are really non-magnetic (Warzanowski et al., doi:10.1103/PhysRevB.108.125120, 2023; and Hammerath et al., arXiv:1707.06027, 2017)."]}, "run_times": {"this_property": ["HSE06 single point with band energies, 2 runs (12 atoms, 5×5×5 k-mesh, spin-polarised): 89 s (bands at 3 k-points) and 1.7 min (bands at 6 k-points) on 16 vCPUs (AMD EPYC)."]}}